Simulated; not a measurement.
{"formula": "NaLi3CrSbO6", "space_group": "C2", "property": "magnetic ground state among collinear orders", "method": {"name": "r²SCAN+U (U = 1 eV on Cr)", "program": "dft", "known_error": "On oxides and halides with a U in our tests, it told rightly whether a magnet has a net moment or is an antiferromagnet in 158 of 184, missed measured ordered moments by 0.3 μB on average, and gave an order to 10 of 11 that really have none. Its competing phases and elements may have used any of our builds. Put on one zero, their energies agreed within 0.13 meV per atom in nine of ten, but about one magnetic run in fifty ended in another state."}, "notes": ["The moments are spins alone, and a site's is that within a sphere whose radius is about 0.4 of its atom's shortest bond.", "The values with spin–orbit coupling rest on a further run, with no atom moved and the spins started along c. All the others leave it out.", "In our tests on oxides, the gap in r²SCAN with a U missed measured ones by 0.5 eV on average, and was about as often too wide as too narrow."], "caution": "Some of these results are doubtful; see the notes after them.", "values": {"magnetic_order": "antiferromagnetic", "kind_of_order_is_decided_in_this_method": true, "net_moment_μB_per_formula_unit": 0.0, "site_moments_μB": {"Cr": [2.44, -2.44]}, "with_spin_orbit": {"sizes_of_spin_moments_μB": {"Cr": 2.44}}, "without_it_on_the_same_k_points": {"sizes_of_spin_moments_μB": {"Cr": 2.44}}, "list_of_orders": [{"order": "the ground state's order (spins opposed in 2/3 of the Cr–Cr pairs at 5.20 Å, none at 5.29 Å and all at 6.13 Å)", "energy_meV_per_magnetic_atom": -3.6}, {"order": "spins opposed in 2/3 of the Cr–Cr pairs at 5.20 Å, all at 5.29 Å and none at 6.13 Å", "energy_meV_per_magnetic_atom": -3.5}, {"order": "spins opposed in 2/3 of the Cr–Cr pairs at 5.20 Å, all at 5.29 Å and all at 6.13 Å", "energy_meV_per_magnetic_atom": -3.3}, {"order": "spins opposed in 2/3 of the Cr–Cr pairs at 5.20 Å, none at 5.29 Å and none at 6.13 Å", "energy_meV_per_magnetic_atom": -3.2}, {"order": "parallel spins", "energy_meV_per_magnetic_atom": 0}]}, "structure": {"cell": {"a": 5.202, "b": 8.993, "c": 5.286, "beta": 108.45}, "sites": [["Na", "2a", 0, 0, 0], ["Li", "2a", 0, 0.3503, 0], ["Li", "2a", 0, 0.6771, 0], ["Li", "2b", 0, 0.8455, 0.5], ["Cr", "2b", 0, 0.518, 0.5], ["Sb", "2b", 0, 0.1835, 0.5], ["O", "4c", 0.2081, 0.3466, 0.7257], ["O", "4c", 0.2481, 0.5295, 0.2807], ["O", "4c", 0.2452, 0.677, 0.7154]], "relaxed_in": "r²SCAN+U (U = 1 eV on Cr)", "starting_structure": "a calculated one from the Open Quantum Materials Database"}, "ground_state": {"method": "r²SCAN+U", "program": "dft", "energy_above_hull_meV_per_atom": 9}, "notes_on_the_results": {"notes": ["By their coarse meshes of k-points, the list's energies can be several meV off.", "Spins are opposed in 2/3 of the Cr–Cr pairs at 5.20 Å and in none at 5.29 Å. The spins form alternating (110) layers, 4.3 Å apart.", "This is the lowest state found from seven collinear starts. The list's distances and energies, per Cr, are from rougher runs with fewer k-points, on the structure relaxed from parallel spins. With the full k-points, and relaxed only where that promised a gain, this state lies 3.6 meV per Cr below parallel spins. Relaxing this order promised next to no gain, so its structure is the one to which the parallel start relaxed. The list leaves out further states, from −0.1 up."]}}